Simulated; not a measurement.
{"formula": "Ca2Mg3Ga2", "space_group": "C2/m", "property": "Bader charges", "method": {"name": "r²SCAN, with Bader's analysis of the density", "program": "our DFT code", "known_error": "In our tests on over 100 crystals, our DFT code's and VASP's mean charges of an element differed by 0.01 e in the median, and by about 0.3 e at most, in perchlorates, where our DFT code's match a calculation with all the electrons."}, "notes": ["Sites are numbered by element in the order of the structure's list, and are given only where an element's atoms differ by 0.05 e or more.", "A Bader charge is not an oxidation state: in a salt it's usually smaller, and in an alloy it also counts how the atoms share the space.", "Our own script averages the atoms' charges, and gives any maximum of the density on a bond between two like atoms of a non-metal or metalloid to those atoms.", "Electrons between the atoms, as in an electride, count as an atom's unless the density has a maximum there."], "values": {"mean_charges_e": {"Ca": 1.31, "Mg": 0.94, "Ga": -2.73}, "charges_of_unlike_sites_e": {"Mg1": 1.25, "Mg2": 0.79}, "mean_basin_volumes_Å3": {"Ca": 16.3, "Mg": 14.7, "Ga": 47.3}}, "structure": {"cell": {"a": 10.921, "b": 4.483, "c": 7.693, "beta": 114.54}, "sites": [["Ca", "4i", 0.3558, 0, 0.2175], ["Mg", "2a", 0, 0, 0], ["Mg", "4i", 0.1282, 0, 0.4322], ["Ga", "4i", 0.3523, 0, 0.7948]], "relaxed_in": "r²SCAN", "starting_structure": "a calculated one from the Alexandria database"}, "ground_state": {"method": "r²SCAN", "program": "our DFT code", "energy_above_hull_meV_per_atom": 37, "magnetic_order": "none"}, "run_times": {"this_property": ["Our DFT code, r²SCAN single point with Bader charges (7 atoms, 525 k-points): 9 s on 16 vCPUs (AMD EPYC)."]}}